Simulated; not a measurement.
{"formula": "Fe5GaP", "space_group": "P4/mmm", "property": "electric field gradients and quadrupole couplings", "method": {"name": "r²SCAN", "program": "dft", "known_error": "In our tests on 74 crystals, none a known magnet or with a U, 83 quadrupole couplings lay typically 10% from the measured ones, but small ones can be far off, and in four salts with nearly degenerate d orbitals Fe's Mössbauer splittings were mostly 1.6 to 3 times too large."}, "notes": ["The gradients are for atoms at rest. Vzz is the tensor's principal value of largest size. A coupling is the size of eQVzz/h, for the isotope's tabulated quadrupole moment Q (Stone, IAEA, INDC(NDS)-0833, 2021). A site's number counts its element's sites in the structure's order.", "The gradients are those of the magnetic state, whose order, uneven filling of the orbitals or slight distortion can give a site a gradient or an asymmetry that the structure's symmetry forbids. Where it makes a site's atoms differ, the largest is given. An NQR line leaves out the hyperfine field of that order, which would split it.", "The remaining notes are on the crystal's structure and ground state.", "r²SCAN puts the magnetic metals Cr, Fe and Co too low in energy beside many of their compounds, so one that has been made can seem unstable, most of all where that element is among its competing phases.", "r²SCAN can give a metal moments that are too large, or that the real one lacks, and can choose the wrong order."], "caution": "Some of these results are doubtful; see the notes after them.", "structure": {"cell": {"a": 3.64, "c": 6.548}, "sites": [["Fe", "1a", 0, 0, 0], ["Fe", "4i", 0, 0.5, 0.2817], ["Ga", "1c", 0.5, 0.5, 0], ["P", "1b", 0, 0, 0.5]], "relaxed_in": "r²SCAN", "starting_structure": "a calculated one from the Open Quantum Materials Database"}, "values": {"sites": {"Fe1": {"Vzz_1e21_V_per_m2": -2.58, "asymmetry": 0.0}, "Fe2": {"Vzz_1e21_V_per_m2": -3.19, "asymmetry": 0.04}, "Ga": {"Vzz_1e21_V_per_m2": 0.21, "asymmetry": 0.0, "Vzz_axis": "along c", "isotope": "69Ga", "quadrupole_coupling_size_MHz": 0.879, "highest_NQR_line_MHz": 0.44}, "P": {"Vzz_1e21_V_per_m2": 2.94, "asymmetry": 0.0}}}, "ground_state": {"method": "r²SCAN", "program": "dft", "energy_above_hull_meV_per_atom": 79, "magnetic_order": "antiferromagnetic"}, "notes_on_the_results": {"notes": ["At Ga, a coarser mesh of k-points changes the gradient by 5%.", "By Löwdin's projections, Ga's p orbital along the axis of Vzz holds 1.02 electrons, and the two across it 0.96 each on average. These counts move charge from anions to cations, so they compare only between sites with like neighbours, and to about 0.03 electron. In our tests an imbalance of under 0.2 electron followed the gradient poorly.", "At Fe1, Fe2 and P, a coarser mesh of k-points may change the gradient by up to a quarter, or by 0.04 × 10²¹ V/m² where it is small."]}, "run_times": {"this_property": ["r²SCAN single point with electric field gradients, 2 runs (14 atoms, spin-polarised): 29 s (512 k-points) and 53 s (1,176 k-points) on 16 vCPUs (Intel Xeon).", "r²SCAN single point (14 atoms, 512 k-points, spin-polarised): 42 s on 16 vCPUs (Intel Xeon).", "Together these used 33 vCPU-minutes."]}}